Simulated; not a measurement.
{"formula": "La5GdN6", "space_group": "P1", "property": "relaxed structure and formation energy", "method": {"name": "r²SCAN", "program": "dft", "known_error": "On compounds other than oxides and halides in our tests, it missed measured formation enthalpies by 0.06 eV per atom and volumes by 1.6% on average. Its competing phases and elements may have used any of our builds. Put on one zero, their energies agreed within 0.13 meV per atom in nine of ten, but about one magnetic run in fifty ended in another state."}, "notes": ["A learned potential took the relaxation's first steps, and DFT finished it. No distortion of lower symmetry was looked for, except any that an order of spins or orbitals brings, so the crystal may be unstable against one.", "The hull is built from a list of measured and predicted phases of these elements, in the same method. Most of those were relaxed by a learned potential and then loosely by DFT, which in a few left the potential's cell as it was.", "A label such as La1 counts that element's sites, in the structure's order.", "The formation energy is relative to double hcp La, ferromagnetic hcp Gd and N₂ molecules.", "r²SCAN can choose the wrong magnetic order, or give one to a crystal that really has none."], "caution": "Some of these results are doubtful; see the notes after them.", "structure": {"cell": {"a": 6.463, "b": 6.374, "c": 6.378, "alpha": 72.17, "beta": 60.88, "gamma": 80.92}, "sites": [["La", "1a", 0, 0, 0], ["La", "1a", 0.0056, 0.4977, 0.4978], ["La", "1a", 0.3397, 0.4984, 0.8306], ["La", "1a", 0.3454, 0.0006, 0.3262], ["La", "1a", 0.6724, -0.0046, 0.6664], ["Gd", "1a", 0.6726, 0.4992, 0.1648], ["N", "1a", 0.3357, 0.2135, 0.6163], ["N", "1a", 0.3509, 0.7068, 0.118], ["N", "1a", 0.6671, 0.2253, 0.9511], ["N", "1a", 0.6674, 0.716, 0.4386], ["N", "1a", 0.9817, 0.7056, 0.8036], ["N", "1a", 0.9967, 0.2155, 0.2842]], "relaxed_in": "r²SCAN", "before_relaxation": {"source": "a guess, made by putting other elements into another crystal's structure, and relaxing or resizing it with learned potentials", "space_group": "P1", "cell": {"a": 6.372, "b": 6.462, "c": 6.478, "alpha": 70.1, "beta": 61.14, "gamma": 78.69}, "sites": [["La", "1a", 0, 0, 0], ["La", "1a", 0.0041, 0.4992, 0.4967], ["La", "1a", 0.3351, 0.5023, 0.8312], ["La", "1a", 0.3427, 0.0001, 0.3253], ["La", "1a", 0.6692, 0.002, 0.6674], ["Gd", "1a", 0.6702, 0.5002, 0.1637], ["N", "1a", 0.3087, 0.2098, 0.6012], ["N", "1a", 0.3189, 0.7124, 0.101], ["N", "1a", 0.6416, 0.2176, 0.9342], ["N", "1a", 0.6434, 0.7071, 0.4189], ["N", "1a", 0.9588, 0.7036, 0.7863], ["N", "1a", 0.97, 0.2206, 0.2644]]}}, "values": {"formation_energy_eV_per_atom": -1.556, "energy_above_hull_meV_per_atom": 16, "cohesive_energy_eV_per_atom": 5.92, "band_gap_eV": 0.97, "gap_is_direct": false, "least_direct_gap_eV": 1.17, "density_g_per_cm3": 7.11, "volume_Å3_per_atom": 18.21, "magnetic_order": "ferromagnetic", "kind_of_order_is_decided_in_this_method": false, "net_moment_μB_per_formula_unit": 7.0, "dimensions_of_bonding": 3, "is_polar": true, "nearest_neighbours_Å": {"Gd–N": 2.35, "La–N": 2.47}, "neighbours": {"La1, La4 and La5": "6 N at 2.47 to 3.04 Å, 10 La at 3.67 to 3.80 Å and 2 Gd at 3.67 to 3.78 Å [LaN₆ octahedron, uneven bonds, angles 78 to 98°]", "La2 and La3": "6 N at 2.51 to 2.89 Å, 9 La at 3.68 to 3.77 Å and 3 Gd at 3.68 to 3.77 Å [LaN₆ octahedron, uneven bonds, angles 81 to 100°]", "Gd": "6 N at 2.35 to 2.88 Å and 12 La at 3.67 to 3.78 Å [GdN₆ octahedron, uneven bonds, angles 82 to 98°]", "N1 and N6": "5 La at 2.48 to 2.89 Å and 1 Gd at 2.78 to 2.88 Å", "N2 and N5": "1 Gd at 2.35 to 2.38 Å and 5 La at 2.51 to 3.04 Å", "N3 and N4": "5 La at 2.47 to 2.85 Å and 1 Gd at 2.52 to 2.54 Å"}, "lowest_mixture_of_other_formulas": [{"formula": "LaN", "space_group": "I4mm", "share_of_atoms": 0.833, "formation_energy_eV_per_atom": -1.531, "structure_is_from": "our own calculations"}, {"formula": "GdN", "space_group": "Fm-3m", "share_of_atoms": 0.167, "formation_energy_eV_per_atom": -1.779, "structure_is_from": "the Materials Project"}], "energy_above_that_mixture_meV_per_atom": 16}, "notes_on_the_results": {"notes": ["The lowest orders that were compared lie within 1 meV per magnetic atom of each other, so in this method the crystal would order only below about 10 K, if at all, unless other pairs of spins couple more strongly.", "The crystal's structure is within 0.1 Å of space group Cm.", "Through their 6 N, La1, La4 and La5 each share edges with 10 La and 2 Gd, and corners with 4 La (La–N–La 165 to 175°) and 2 Gd. Through their 6 N, La2 and La3 each share edges with 9 La and 3 Gd, and corners with 6 La (La–N–La 165 to 175°). Through its 6 N, Gd shares edges with 12 La, and corners with 6 La.", "The LaN in the mixture lies 12 meV per atom below a measured form, which is in space group Fm-3m (COD 1537959).", "The magnetic order is undecided, since the lowest states are too close to rank with confidence.", "The band gap runs from the top of the valence bands at the zone-boundary point k = (0.5, 0, 0) in the minority spin to the bottom of the conduction bands at a point near k = (0.47, 0.44, 0.44) in the other. The least direct gap within one spin lies at a point near k = (0.47, 0.42, 0.4). Here k is in the reciprocal axes of the conventional cell.", "At its size, the gap in r²SCAN is typically 20 to 40% too narrow, by our tests, and can be under half the real one."]}, "run_times": {"relaxation_and_ground_state": ["The learned potential PET-OMat, first guess at the structure, which DFT may not use (12 atoms): 12 s on 4 vCPUs (Intel Xeon).", "r²SCAN single point, 4 runs (12 atoms, 48 k-points, spin-polarised): from 35 s (light settings) to 69 s on 4 vCPUs (Intel Xeon), summing to 3.1 min.", "r²SCAN single point, 8 runs (spin-polarised, light settings): from 7 s (24 atoms, 24 k-points) to 26 s (24 atoms, 32 k-points) on 16 vCPUs, summing to 2.5 min.", "r²SCAN relaxation, 7 runs (spin-polarised): from 41 s (12 atoms, 210 k-points, 2 steps) to 2.3 min (12 atoms, 120 k-points, 9 steps) on 16 vCPUs (Intel Xeon), summing to 11 min.", "r²SCAN single point with band energies, 5 runs (12 atoms, 210 k-points, spin-polarised): from 30 s (bands at 198 k-points) to 57 s (bands at 45 k-points) on 16 vCPUs, summing to 4.1 min.", "Together these used 4.8 vCPU-hours."]}}